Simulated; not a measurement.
{"material": "amorphous SiO₂/largely crystalline HfO₂ with an oxide layer of 75% Be and 25% Ti", "family": "dipole layers between amorphous silica and largely crystalline hafnia", "design": {"dopant": "Ti", "codopant": "Be", "share": 75}, "added_cations_1e14_per_cm2": {"Be": 5.44, "Ti": 1.81}, "method": "Learned potentials made this structure. NEP89 quenched the two films, and PET-MAD relaxed them, and then, with every mass set to 25 u, melted the middle of the stack at 5000 K, held it at 3200 K for 4.5 ps, cooled it to 1400 K in 9 ps and then to 100 K, and relaxed it. r²SCAN at 500 eV (PAW, Γ point, dipole correction) then relaxed it for up to 12 steps, towards 0.12 eV/Å. Atoms tagged 0 stayed where the potentials put them, and those tagged 2 moved as one body. The undoped stacks' and crystalline oxides' values were calculated beforehand in the DFT code, with the same PAW files. A threshold shift is the vacuum step of a blank, which is the same stack with a layer of HfO₂, less this stack's.", "check_against_measurements": "This method missed its check: for six elements, differences between mean shifts were 0.32 V off, where 0.25 was allowed and predicting no change gives 0.44. That supports a large change's direction, and not its size. The other quantities are unchecked. No measured shift was compared for Be. Measured with Ti alone, in other stacks: about +0.25 V for 1 nm of its oxide (Maeng et al., Applied Physics Letters 96, 082905, 2010).", "limits": "There is no silicon channel, gate metal or fixed charge, and the layer was put at the interface by hand. The potentials have no explicit long-range electrostatics. PET-MAD's energies favour large dipoles more than r²SCAN's do, so it probably exaggerates differences between layers. The slab's free faces can set its gap. The melt's height is fixed by an assumed volume for each oxide, which the added thickness mostly repeats.", "note": "This is one small glass. Its step scatters from glass to glass by 0.6 to 1.2 V, depending on the layer, so only the mean of many is a prediction. A state's shares are as the DFT code divides it among the atoms, and another division would give other shares.", "zero_of_the_shifts": "The blank only adds HfO₂ to HfO₂, which should shift nothing, yet its vacuum step lies 0.26 ± 0.05 V from that of the stack with no layer, for an unknown cause. So the zero of these shifts is unsure by about that much, and those from the blank were mostly more negative than the measured ones.", "threshold_shift_of_all_cells_V": {"mean": 0.125, "standard_error": 0.074, "cells": 128, "mean_from_the_stack_with_no_layer": 0.389}, "r2SCAN": {"vacuum_step_hafnia_less_silica_eV": -1.132, "slab_gap_eV": 3.531, "highest_filled_state_shares": {"O": 0.95, "Si": 0.0, "Hf": 0.04, "Be": 0.0, "Ti": 0.01}, "lowest_empty_state_shares": {"O": 0.21, "Si": 0.01, "Hf": 0.05, "Be": 0.0, "Ti": 0.72}, "threshold_shift_V": 0.678, "largest_force_left_eV_per_angstrom": 0.086, "dopants": {"Be": {"effective_coordination_number": 3.08, "oxygen_bond_angstrom": 1.578, "share_of_its_oxygens_on_Si": 0.65, "share_of_its_oxygens_on_Hf": 0.47}, "Ti": {"effective_coordination_number": 4.22, "oxygen_bond_angstrom": 1.845, "share_of_its_oxygens_on_Si": 0.44, "share_of_its_oxygens_on_Hf": 0.67}}, "Si_O_Si_bridges": 39, "oxygens_on_one_Si": 19, "O_O_bonds": 0}, "structure_from_the_learned_potentials": {"cell_angstrom": [10.5, 10.5, 28.0], "elements": "O O Si Si Si O O O Si O O Si O O Si O Si O Si Si O O O O O Si O Si O O O O Si O Si Si O O Si O O O O Si O O O O O O Si O O Si O O O O O O Si O Si O Si Si O O O Si Si O O O O O O O Hf O O Hf O Hf O Hf Hf O Hf O Hf Hf O O Hf O O O Hf O O O O O O Hf O O Hf O O Hf O O Hf O Hf O Hf O Hf Hf Hf O Hf O Hf O O O Hf O O O O O O O O O Hf O O Hf O O Be O Ti Be O O Be Be O Be Be O O Ti O O", "tags": "111000111001100110111010000111100000001000100111101011110011111010111000221111211121221112211211222122211221112111112111122122111212121122111112111111111111111111", "positions_angstrom": [[4.066, 8.931, 10.411], [9.598, 1.055, 10.317], [0.811, 6.565, 10.824], [5.177, 0.056, 6.842], [10.236, 8.836, 7.228], [8.065, 0.122, 8.541], [2.787, 3.828, 12.498], [1.547, 0.118, 10.507], [9.14, 10.375, 13.74], [1.141, 4.42, 7.621], [4.697, 5.555, 5.661], [1.578, 3.574, 11.493], [8.547, 9.088, 10.634], [2.021, 5.082, 5.256], [1.091, 3.98, 6.055], [1.918, 7.612, 11.349], [6.528, 9.31, 12.406], [6.965, 6.523, 6.804], [9.156, 10.177, 9.606], [4.859, 4.661, 9.525], [1.038, 6.444, 9.226], [5.476, 10.496, 8.405], [8.11, 6.809, 9.179], [4.266, 1.364, 6.443], [8.49, 2.088, 6.812], [3.159, 6.142, 5.787], [2.283, 10.496, 5.471], [4.986, 10.206, 9.943], [0.876, 5.018, 11.284], [2.035, 2.727, 10.136], [5.064, 3.381, 10.499], [9.384, 10.019, 6.432], [2.674, 8.983, 5.985], [4.204, 9.258, 6.562], [2.622, 1.268, 6.455], [8.585, 3.684, 6.468], [8.774, 4.814, 7.649], [2.877, 6.382, 7.374], [2.307, 1.199, 9.647], [6.706, 0.15, 6.235], [2.934, 7.616, 5.103], [1.292, 8.655, 6.816], [8.81, 6.074, 15.704], [8.154, 0.487, 6.963], [1.854, 2.555, 5.876], [6.431, 7.766, 11.932], [5.442, 5.951, 10.333], [4.015, 7.56, 12.798], [3.24, 4.883, 9.38], [9.471, 7.399, 7.035], [7.812, 3.988, 12.649], [7.084, 4.106, 5.877], [5.204, 5.484, 12.95], [9.517, 2.001, 11.618], [6.176, 10.263, 11.063], [7.522, 5.44, 12.007], [10.009, 3.853, 5.622], [5.543, 4.683, 8.025], [2.711, 9.779, 12.631], [9.893, 7.246, 11.278], [6.106, 6.192, 11.774], [3.593, 5.174, 14.935], [3.22, 8.46, 11.757], [2.164, 1.002, 8.015], [7.523, 7.06, 15.988], [2.068, 5.464, 8.437], [0.456, 2.566, 12.071], [3.957, 1.026, 10.128], [8.448, 3.184, 11.388], [8.352, 6.4, 7.667], [6.032, 5.204, 6.551], [10.206, 9.215, 8.808], [9.417, 3.338, 21.252], [1.911, 10.199, 20.634], [4.739, 1.492, 19.155], [4.282, 1.776, 12.717], [10.393, 9.779, 12.499], [10.114, 1.818, 19.417], [3.354, 8.599, 21.082], [10.175, 5.304, 19.195], [7.339, 6.53, 17.564], [8.03, 10.369, 17.005], [9.996, 8.682, 22.897], [5.894, 3.623, 19.861], [1.942, 1.604, 22.558], [3.123, 1.562, 20.896], [3.849, 0.335, 14.131], [5.006, 5.713, 19.943], [4.437, 3.72, 13.569], [4.171, 3.381, 21.048], [8.728, 1.42, 21.048], [0.559, 0.02, 18.967], [1.755, 9.811, 17.224], [6.852, 4.755, 21.793], [5.988, 0.01, 19.91], [4.919, 2.519, 15.251], [9.808, 7.032, 21.011], [7.254, 7.745, 22.823], [5.979, 6.619, 21.872], [4.944, 3.893, 18.085], [9.922, 10.174, 20.757], [1.546, 3.554, 20.759], [2.023, 8.65, 22.712], [6.924, 1.95, 20.293], [1.928, 0.884, 14.705], [0.668, 6.925, 22.472], [1.765, 6.814, 20.773], [2.166, 1.592, 18.988], [5.927, 7.353, 18.818], [2.83, 8.239, 19.136], [1.934, 5.03, 22.781], [4.218, 2.054, 17.233], [0.119, 4.093, 17.075], [6.504, 3.216, 13.327], [8.749, 4.886, 17.61], [6.222, 6.799, 15.067], [8.762, 5.242, 21.013], [8.728, 4.022, 13.966], [1.142, 3.351, 18.701], [5.518, 9.824, 13.554], [0.994, 6.987, 18.863], [3.065, 5.175, 21.073], [0.554, 3.387, 22.453], [0.567, 5.193, 14.543], [8.424, 8.542, 21.418], [9.938, 1.422, 22.74], [3.55, 8.753, 17.215], [2.588, 5.017, 18.979], [7.706, 4.42, 19.292], [7.421, 10.335, 21.416], [1.751, 4.991, 15.989], [9.958, 5.213, 22.793], [4.023, 0.202, 16.249], [5.438, 8.39, 20.635], [7.445, 6.964, 20.346], [1.588, 6.688, 16.998], [3.984, 6.766, 22.134], [4.35, 0.023, 21.32], [8.136, 0.643, 14.991], [7.652, 9.83, 18.9], [7.091, 2.362, 15.245], [6.547, 1.236, 16.91], [10.442, 8.591, 18.733], [0.73, 10.272, 22.346], [10.118, 9.692, 14.897], [5.246, 9.193, 18.233], [9.567, 5.118, 14.636], [2.508, 3.175, 16.961], [4.473, 6.806, 14.428], [1.284, 10.181, 11.95], [3.635, 8.131, 15.318], [7.768, 8.63, 16.141], [8.761, 7.569, 10.217], [9.444, 8.726, 11.909], [8.951, 1.266, 12.917], [4.469, 2.155, 11.175], [4.109, 5.294, 18.369], [4.454, 6.703, 17.637], [8.076, 9.268, 13.056], [0.816, 0.092, 15.864], [7.847, 3.538, 16.555], [9.999, 0.59, 17.155]]}, "structure_after_r2SCAN": {"cell_angstrom": [10.5, 10.5, 28.0], "elements": "O O Si Si Si O O O Si O O Si O O Si O Si O Si Si O O O O O Si O Si O O O O Si O Si Si O O Si O O O O Si O O O O O O Si O O Si O O O O O O Si O Si O Si Si O O O Si Si O O O O O O O Hf O O Hf O Hf O Hf Hf O Hf O Hf Hf O O Hf O O O Hf O O O O O O Hf O O Hf O O Hf O O Hf O Hf O Hf O Hf Hf Hf O Hf O Hf O O O Hf O O O O O O O O O Hf O O Hf O O Be O Ti Be O O Be Be O Be Be O O Ti O O", "tags": "111000111001100110111010000111100000001000100111101011110011111010111000221111211121221112211211222122211221112111112111122122111212121122111112111111111111111111", "positions_angstrom": [[4.088, 8.942, 10.308], [9.765, 1.155, 10.085], [0.831, 6.544, 10.828], [5.177, 0.056, 6.842], [10.236, 8.836, 7.228], [8.065, 0.122, 8.541], [2.801, 3.82, 12.56], [1.606, 0.097, 10.458], [9.235, 10.479, 13.59], [1.141, 4.42, 7.621], [4.697, 5.555, 5.661], [1.6, 3.56, 11.544], [8.623, 9.175, 10.646], [2.021, 5.082, 5.256], [1.091, 3.98, 6.055], [1.981, 7.559, 11.326], [6.686, 9.361, 12.297], [6.965, 6.523, 6.804], [9.208, 10.232, 9.568], [4.853, 4.697, 9.517], [1.031, 6.43, 9.226], [5.476, 10.496, 8.405], [8.128, 6.864, 9.171], [4.266, 1.364, 6.443], [8.49, 2.088, 6.812], [3.159, 6.142, 5.787], [2.283, 10.496, 5.471], [5.011, 10.228, 9.924], [0.89, 4.996, 11.286], [2.064, 2.727, 10.176], [5.072, 3.459, 10.552], [9.384, 10.019, 6.432], [2.674, 8.983, 5.985], [4.204, 9.258, 6.562], [2.622, 1.268, 6.455], [8.585, 3.684, 6.468], [8.774, 4.814, 7.649], [2.877, 6.382, 7.374], [2.345, 1.218, 9.641], [6.706, 0.15, 6.235], [2.934, 7.616, 5.103], [1.292, 8.655, 6.816], [8.975, 6.33, 15.393], [8.154, 0.487, 6.963], [1.854, 2.555, 5.876], [6.572, 7.832, 11.784], [5.402, 6.036, 10.261], [4.155, 7.61, 12.649], [3.232, 4.87, 9.373], [9.471, 7.399, 7.035], [7.916, 4.071, 12.402], [7.084, 4.106, 5.877], [5.368, 5.586, 12.881], [9.573, 2.032, 11.428], [6.233, 10.308, 10.987], [7.597, 5.504, 11.744], [10.009, 3.853, 5.622], [5.543, 4.683, 8.025], [2.785, 9.764, 12.532], [9.936, 7.285, 11.276], [6.183, 6.279, 11.642], [3.711, 5.435, 14.769], [3.266, 8.457, 11.648], [2.164, 1.002, 8.015], [7.7, 7.295, 15.747], [2.068, 5.464, 8.437], [0.468, 2.524, 12.09], [3.999, 1.061, 10.128], [8.609, 3.291, 11.162], [8.352, 6.4, 7.667], [6.032, 5.204, 6.551], [10.206, 9.215, 8.808], [9.745, 3.642, 21.006], [2.239, 10.503, 20.387], [5.092, 1.841, 18.942], [4.414, 1.798, 12.714], [10.497, 9.85, 12.461], [10.488, 2.124, 19.18], [3.682, 8.903, 20.836], [10.495, 5.578, 18.955], [7.589, 6.776, 17.331], [8.326, 10.598, 16.74], [10.324, 8.986, 22.651], [6.198, 3.912, 19.604], [2.27, 1.908, 22.312], [3.451, 1.866, 20.649], [3.977, 0.25, 14.02], [5.338, 6.034, 19.706], [4.591, 3.82, 13.439], [4.499, 3.685, 20.802], [9.056, 1.724, 20.802], [0.878, 0.284, 18.732], [2.046, 10.028, 17.039], [7.18, 5.059, 21.547], [6.334, 0.333, 19.668], [5.198, 2.993, 15.215], [10.136, 7.336, 20.765], [7.582, 8.049, 22.577], [6.307, 6.923, 21.626], [5.174, 4.219, 17.863], [10.25, 10.478, 20.511], [1.874, 3.858, 20.513], [2.351, 8.954, 22.466], [7.259, 2.266, 20.068], [2.037, 0.92, 14.501], [0.996, 7.229, 22.226], [2.093, 7.118, 20.527], [2.559, 1.915, 18.7], [6.22, 7.645, 18.593], [3.17, 8.525, 18.895], [2.262, 5.334, 22.535], [4.382, 2.402, 17.074], [0.312, 4.307, 16.835], [6.636, 3.273, 13.074], [8.998, 5.167, 17.37], [6.383, 6.987, 14.872], [9.089, 5.546, 20.767], [8.809, 4.17, 13.746], [1.396, 3.642, 18.464], [5.697, 9.864, 13.452], [1.298, 7.242, 18.62], [3.393, 5.479, 20.827], [0.882, 3.691, 22.207], [0.655, 5.403, 14.231], [8.752, 8.846, 21.172], [10.266, 1.726, 22.494], [3.887, 9.083, 17.011], [2.887, 5.371, 18.736], [8.015, 4.713, 19.06], [7.749, 10.639, 21.17], [1.841, 5.213, 15.684], [10.286, 5.517, 22.547], [4.264, 0.527, 16.061], [5.766, 8.694, 20.389], [7.77, 7.276, 20.09], [1.725, 6.888, 16.718], [4.312, 7.07, 21.887], [4.677, 0.327, 21.074], [8.444, 0.965, 14.775], [8.01, 10.161, 18.672], [7.3, 2.653, 15.075], [6.873, 1.46, 16.688], [10.751, 8.862, 18.518], [1.058, 10.576, 22.1], [10.134, 9.766, 14.836], [5.576, 9.514, 18.014], [9.661, 5.323, 14.345], [2.7, 3.498, 16.716], [4.622, 6.996, 14.316], [1.381, 10.224, 11.906], [3.857, 8.553, 15.051], [7.836, 8.872, 15.941], [8.798, 7.629, 10.206], [9.532, 8.768, 11.906], [8.806, 1.157, 12.506], [4.555, 2.164, 11.175], [4.357, 5.612, 18.068], [4.741, 7.03, 17.351], [8.199, 9.261, 13.039], [0.976, 0.134, 15.668], [8.053, 3.846, 16.366], [10.302, 0.841, 16.957]]}, "run_times": ["melt and quench of 2 cells with the learned potential PET-MAD, 64 runs (162 atoms): 3,351 to 7,059 s each on 4 vCPUs (AMD EPYC).", "r²SCAN relaxation, 128 runs (162 atoms): 124 to 1,234 s each on 16 vCPUs (AMD EPYC, Intel Xeon).", "HSE06 single point, 4 runs (162 atoms): 381 to 1,154 s each on 16 vCPUs (AMD EPYC, Intel Xeon)."]}